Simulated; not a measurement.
{"formula": "TiW", "space_group": "P2_1/m", "property": "optical response and colour of a metal", "method": {"name": "r²SCAN", "program": "dft", "known_error": "In our tests on 21 metals, its reflectance near 633 nm missed the measured one by 4 percentage points in the median, but by 19 to 28 in copper, TiN and AuAl₂, and in an earlier test by 38 in VN."}, "notes": ["The spectrum is that of independent particles, without local fields or spin–orbit coupling. The free electrons' damping isn't calculated, but taken as 0.1 eV. The transitions between bands are smeared by 0.1 eV, and their lifetimes, which would smooth peaks and dips, are left out.", "A reflectance is a flat surface's at normal incidence, and the colour is that of its mirror reflection in daylight. They and ε are means over polarisations. The film is free-standing and has that mean ε, and the sunlight is AM1.5G. The sphere is far smaller than the wavelength, and a value for a range is a mean over photon energy.", "The lowest plasmon is taken as the first energy at which ε₁ rises through zero with an ε₂ under 2, or under 5 if that zero is sharp. The strongest peak of energy loss can lie far higher. Over 8 eV ε₁ often grazes zero, so the plasmon can be many eV wide, and another zero could have counted. Its energy hasn't been tested against measurement."], "structure": {"cell": {"a": 6.39, "b": 4.504, "c": 6.922, "beta": 103.75}, "sites": [["Ti", "2e", 0.0384, 0.25, 0.1571], ["Ti", "2e", 0.3877, 0.25, 0.5062], ["Ti", "2e", 0.8686, 0.25, 0.507], ["W", "2e", 0.2129, 0.25, 0.8308], ["W", "2e", 0.5403, 0.25, 0.1622], ["W", "2e", 0.7044, 0.25, 0.8348]], "relaxed_in": "r²SCAN", "starting_structure": "a calculated one from the Open Quantum Materials Database"}, "values": {"unscreened_plasma_energy_of_free_electrons_eV": 4.2, "least_unscreened_plasma_energy_over_polarisations_eV": 3.67, "polarisation_of_plasmon_and_onset": "in the direction in which the crystal conducts best", "lowest_plasmon_eV": 15.11, "interband_onset_eV": null, "reflectance_percent": {"450 nm": 50, "550 nm": 51, "633 nm": 52, "650 nm": 53}, "permittivity_at_633_nm": {"ε1": -0.15, "ε2": 18}, "interband_ε2": {"0.5 eV": 148, "0.75 eV": 68, "1 eV": 37, "1.25 eV": 23, "1.5 eV": 18, "2 eV": 18, "3 eV": 18, "5 eV": 17}, "plasmonic_quality_−ε1/ε2_at_633_nm": 0.01, "colour_CIELAB": {"L*": 77, "a*": 1, "b*": 1, "C*": 2}, "sunlight_absorbed_by_an_opaque_piece_percent": 37, "daylight_through_a_10_nm_film_percent": 24, "width_of_hyperbolic_range_eV": 0.0, "absorption_of_a_small_sphere_in_water_um2_per_um3": {"400 to 700 nm": 13, "700 to 1350 nm": 5.3}, "mean_interband_ε2_from_800_to_2500_nm": 49}, "ground_state": {"method": "r²SCAN", "program": "dft", "energy_above_hull_meV_per_atom": 90, "magnetic_order": "none"}, "notes_on_the_results": {"notes": ["The free electrons' plasma energy is 4.20 eV (4.8 at 4° from a, 4.0 along b and 3.7 nearly perpendicular to the ab plane). The plasmon is given for light polarised in the direction in which the crystal conducts best. That polarisation's ε₁ first rises through zero at 1.84 eV, but with an ε₂ of 20 that is too damped to count as a plasmon. The lowest zero that is sharp, or has little loss, is the plasmon at 15.11 eV.", "Up to 8 eV, the mean ε₂ of the transitions between bands has a local peak of 22 at 4.4 eV. For light polarised in the direction in which the crystal conducts best, the ε₂ of the transitions between bands is already over 1 at 0.3 eV, the lowest energy that is looked at, so no onset is given. A clear window, in which it stays under 1 just above the plasmon, is looked for only where the plasmon lies under 5 eV.", "At 633 nm, by axis, ε is −1.9 + 17i along b, −0.01 + 19i at 16° from a and 1.4 + 18i at 30° from c. Depending on the polarisation, the reflectance runs from 51 to 54%, a contrast of 3 points.", "The absorption of a small sphere of it in water has no strong, clear peak between 0.5 and 5 eV, but rises to 30 μm² per μm³ by 5 eV. The sphere's plasmon needs ε₁ near −3.5 and a small ε₂.", "From 1.78 eV to 2.23 eV, ε₁ is negative for one polarisation and positive for another, and that is the widest of several such stretches. But to count as hyperbolic it has to be larger in size than ε₂ in both, and no such range is 0.05 eV wide. Within that stretch it comes nearest at 1.98 eV, where ε is −1.6 + 17i along b and 1.6 + 18i at 26° from c.", "The remaining notes are on the crystal's structure and ground state.", "Another structure of this formula, one from OQMD in space group Cmmm, lies 45 meV per atom below the crystal."]}, "run_times": {"this_property": ["r²SCAN single point with independent-particle optics (12 atoms, 336 k-points, 168-point k-mesh for the optics, 201 bands, k·p interpolation between the k-points): 1.9 min on 16 vCPUs (Intel Xeon)."]}}